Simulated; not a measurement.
{"formula": "Rb2CuBr7", "space_group": "I4/mmm", "property": "spin–orbit splittings at the band edges", "method": {"name": "r²SCAN with spin–orbit coupling", "program": "dft", "known_error": "In our tests on 11 semiconductors with no atom heavier than tellurium, r²SCAN's split-off energies were typically 5% under the measured ones (in Carrier and Wei, arXiv:cond-mat/0403409), while its gaps are usually too narrow, and its spin splittings have had only one test against measurement (Sakano et al., arXiv:1205.3005)."}, "notes": ["The bands, and so the gap, were made self-consistent with spin–orbit coupling, with no atom moved.", "The crystal has an inversion, which with time reversal keeps every level twofold, so no band's spins are split.", "Coordinates of k are in the reciprocal axes of the conventional cell.", "The remaining notes are on the crystal's structure and ground state.", "r²SCAN+rVV10 puts Cu's and Ag's filled d levels too high, so such a compound's gap is typically 1 to 2 eV too narrow, and can close."], "structure": {"cell": {"a": 7.74, "c": 10.927}, "sites": [["Rb", "4d", 0, 0.5, 0.25], ["Cu", "2a", 0, 0, 0], ["Br", "2b", 0, 0, 0.5], ["Br", "4e", 0, 0, 0.2677], ["Br", "8h", 0.214, 0.214, 0]], "relaxed_in": "r²SCAN+rVV10", "starting_structure": "a calculated one from the Alexandria database"}, "values": {"r²SCAN_gap_without_the_coupling_eV": 0.58, "r²SCAN_gap_with_the_coupling_eV": 0.56, "valence_top_at": "zone-boundary point k = (0.5, 0.5, 0.5)", "conduction_bottom_at": "zone-boundary point k = (0.5, 0.5, 0.5)", "valence_spin_splitting_meV": 0, "valence_spin_splitting_coefficient_α_eV_Å": 0, "conduction_spin_splitting_meV": 0, "conduction_spin_splitting_coefficient_α_eV_Å": 0}, "ground_state": {"method": "r²SCAN+rVV10", "program": "dft", "energy_above_hull_meV_per_atom": 45, "magnetic_order": "none"}, "notes_on_the_results": {"notes": ["Without the coupling, neither edge is a threefold level that lies clear of the other bands, so no split-off energy is given."]}, "run_times": {"this_property": ["r²SCAN single point, 2 runs (10 atoms): 6 s (3×3×3 k-mesh) and 11 s (5×5×5 k-mesh) on 4 vCPUs (Intel Xeon).", "r²SCAN single point with band energies, 3 runs (10 atoms, 75 k-points): from 16 s (bands at 16 k-points) to 24 s (bands at 61 k-points) on 4 vCPUs (Intel Xeon), summing to 57 s.", "r²SCAN+SOC single point with band energies (10 atoms, 75 k-points, with a search for the band edges over many further k-points): 17 s on 16 vCPUs (Intel Xeon).", "Together these used 9.5 vCPU-minutes."]}}